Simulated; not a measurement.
{"formula": "La2ZnPtO6", "space_group": "P2_1/c", "property": "point defect", "of": {"defect": "Zn vacancy"}, "method": {"name": "r²SCAN supercell at one k-point, searched from several starting structures in PBEsol, corrected for its size, and set against HSE06's band edges", "program": "VASP 6.6.1, with our DFT code for the band edges and the permittivity, and pydefect 0.10.1 for the correction", "known_error": "This sort of defect wasn't checked systematically, but donors' levels deeper than 0.1 eV were 0.4 eV from measured ones on average, and anion vacancies' 0.6 eV, and localised holes were up to 0.8 eV too deep; formation energies were 0.5 eV off for Schottky and Frenkel pairs, nearly all in halides, and a like calculation of neutral oxygen vacancies was 0.8 eV off."}, "notes": ["Charges from +2 to −2 were calculated, in a supercell of 80 atoms whose images lie 11.2 Å apart. There, at one mean-value k-point, away from Γ, VASP relaxed 32 defect structures with PBEsol, and then, with r²SCAN, the best at each charge that the defect held. A relaxation stops, often at its first step in the second functional, once it is predicted to gain under 4 meV more in the first or 8 meV in the second, and that gain is counted. One that runs out of steps may have up to 50 meV left. The size correction (after Kumagai and Oba) uses a static permittivity of 20 to 21 by axis.", "At a charge of 0 or above, the vacancy's holes can bond the anions around it in many ways. So further starting structures brought those anions together, or moved one towards the empty site. The most promising new structures, if any, were also relaxed in r²SCAN, and count where it finds them clearly lower. A still lower one isn't ruled out.", "In such a compound of Pt, HSE06's gap may be too wide as well as too narrow, and the levels' depths err with it. The edges' error also passes into the formation energies of charged states, and of those with a shallow or localised carrier.", "The remaining notes are on the crystal's structure and ground state.", "The gap of an oxide of Zn, Cd, In or tetravalent Sn in r²SCAN is often half the real one."], "caution": "Some of these results are doubtful; see the notes after them.", "structure": {"cell": {"a": 5.591, "b": 5.7, "c": 9.703, "beta": 125.19}, "sites": [["La", "4e", 0.2607, 0.0494, 0.7495], ["Zn", "2a", 0, 0, 0], ["Pt", "2d", 0.5, 0, 0.5], ["O", "4e", 0.1648, 0.0213, 0.2525], ["O", "4e", 0.2553, 0.7037, 0.0464], ["O", "4e", 0.3462, 0.2106, 0.0475]], "relaxed_in": "r²SCAN", "starting_structure": "a calculated one from the Open Quantum Materials Database"}, "values": {"host_band_gap_eV": 3.35, "stable_charges": [0, -1, -2], "further_charges_may_be_stable": true, "transition_levels": [{"charges": "0/-1", "above_valence_band_eV": null, "below_conduction_band_eV": null}, {"charges": "-1/-2", "above_valence_band_eV": 0.58, "below_conduction_band_eV": 2.77, "kind": "hole localised at the defect"}], "formation_energy_with_fermi_level_at_valence_band_top_eV": {"0": null, "-1": 3.02, "-2": 3.6}, "formation_energy_with_fermi_level_in_mid_gap_eV": 0.25, "growth_for_these_energies": {"favours_the_defect": "most", "chemical_potentials_from_elements_at_0_K_eV": {"Zn": -2.44}, "in_equilibrium_with": ["O₂ gas at 1000 K and 1 bar", "solid La₂Pt₂O₅ (structure by analogy)", "solid La₄PtO₇ (structure by analogy)"]}, "opposite_growth": {"chemical_potentials_from_elements_at_0_K_eV": {"Zn": -1.9}, "in_equilibrium_with": ["solid ZnO from the Materials Project", "solid La₂Pt₂O₅ (structure by analogy)", "solid La₄PtO₇ (structure by analogy)"], "adds_to_formation_energy_eV": 0.54}, "unpaired_electrons": {"-1": 1, "-2": 0}, "capture_of_a_carrier": {"charge_before": -1, "captures": "electron", "zero_phonon_line_eV": 2.77, "relaxation_energy_eV": 0.63, "mean_phonon_energy_meV": 63, "huang_rhys_factor": 10.0, "classical_barrier_to_nonradiative_capture_eV": 1.81, "emission_peak_if_radiative_eV": 2.14, "emission_width_at_300_K_eV": 0.51}}, "ground_state": {"method": "r²SCAN", "program": "our DFT code", "energy_above_hull_meV_per_atom": 0, "magnetic_order": "none"}, "notes_on_the_results": {"notes": ["Aligned by the mean electrostatic potential, HSE06's valence-band top lies 0.87 eV below r²SCAN's, and its conduction-band bottom 0.42 eV above r²SCAN's, whose gap is 2.06 eV with the supercell's settings. These values leave out spin–orbit coupling, which narrows the ground state's gap by 0.10 eV. Unless it is said below, a deep level stays put while those edges move, so its depth changes by that edge's shift.", "The level (0/−1) isn't given: a further hole may well be held like the one before it, but this method can't show how deeply. At the level (−1/−2) the hole is localised on a single Pt (one with 6 O neighbours). Its energy is taken from the orbital that it empties, in the distorted cell with that orbital filled, since r²SCAN would spread it out, and moves with the valence-band top from r²SCAN to HSE06. It isn't known whether the defect can turn positive.", "At a charge of −2, its 6 nearest O (at first 2.07 to 2.09 Å away) move about 0.1 Å outwards. At a charge of −1 the defect has the localised hole. 48% of its orbital is on one Pt, with 28% in all on two O nearby. The Pt's 6 bonds to O, of 2.00 to 2.05 Å, shorten by between 0.00 and 0.07 Å.", "At a charge of −1 the defect can capture an electron from the conduction-band bottom, which frees 2.77 eV. The atoms then move, by 2.3 amu^½ Å in mass-weighted distance, and give 0.63 eV to phonons, so the emission peaks at 2.14 eV. Of that relaxation, 0.26 eV is the correction for the cell's size, mostly for the ions' polarisation beyond it. The motion and its forces are only those within the cell. By the forces that set off that motion, the phonons' mean energy is 63 meV, and so the Huang–Rhys factor is 10. That makes the band 0.47 eV wide at half its height in the cold, and 0.51 eV at 300 K. The two states' parabolas cross 1.8 eV up, which is the classical barrier to capture without light. Any error in HSE06's gap passes into these energies. Stiff modes rule the phonons' mean energy, so the Huang–Rhys factor is a lower bound. The electron is taken from its band's edge, though by this method it first traps itself in this crystal, by 0.44 eV, which would lower the zero-phonon line by as much. In our tests in GaN, this method's emission peaks were 0.15 to 0.9 eV too low.", "These further numbers aren't settled. A state at a charge of 0 isn't counted, since this method can't put a further, loosely held hole on the same footing as the trapped first one. If it is counted, then by r²SCAN's own states, at 0, −1 and −2, without the trapped one, the metastable (0/−1) lies 1.06 eV above the valence-band top.", "By this method a hole also traps itself in the perfect crystal, by perhaps 0.25 eV, so no more than the rest of its depth binds it to the defect.", "These numbers aren't settled, and are only for information. With the Fermi level at the valence-band top, the formation energy came out at 2.95 eV or less at a charge of 0. A bound isn't a run's energy, but that of the next charge with a weakly bound carrier added.", "O₂ is taken as no richer than at 1000 K and 1 bar, and all else is at 0 K. With the Fermi level less than 1.55 eV below the conduction-band bottom its energy is below zero, so it would form until it had pushed the Fermi level back."]}, "run_times": {"this_property": ["Our DFT code, r²SCAN single point (20 atoms, 36 k-points): 14 s on 4 vCPUs (AMD EPYC).", "Our DFT code, HSE06 single point (20 atoms, 32 k-points): 90 s on 16 vCPUs (AMD EPYC).", "Our DFT code, r²SCAN single point with band energies (20 atoms, 72 k-points, bands at 4 k-points): 20 s on 4 vCPUs (AMD EPYC).", "Our DFT code, r²SCAN DFPT Γ-point phonons, permittivity and Born charges with their ground state (20 atoms, 75 k-points, further k-points of its own for the field's response): 84 s on 16 vCPUs (AMD EPYC).", "pydefect, finite-size charge corrections, 27 runs: 2 to 9 s each on 4 vCPUs, summing to 81 s.", "Its runs, timed or not, include those on the perfect crystal, and any on an element, but not those behind its hull of competing phases."]}}